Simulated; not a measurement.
{"formula": "TiVC2", "space_group": "R-3m", "property": "optical response and colour of a metal", "method": {"name": "r²SCAN", "program": "dft", "known_error": "In our tests on 21 metals, its reflectance near 633 nm missed the measured one by 4 percentage points in the median, but by 19 to 28 in copper, TiN and AuAl₂, and in an earlier test by 38 in VN."}, "notes": ["The spectrum is that of independent particles, without local fields or spin–orbit coupling. The free electrons' damping isn't calculated, but taken as 0.1 eV. The transitions between bands are smeared by 0.1 eV, and their lifetimes, which would smooth peaks and dips, are left out.", "A reflectance is a flat surface's at normal incidence, and the colour is that of its mirror reflection in daylight. They and ε are means over polarisations. The film is free-standing and has that mean ε, and the sunlight is AM1.5G. The sphere is far smaller than the wavelength, and a value for a range is a mean over photon energy.", "The lowest plasmon is taken as the first energy at which ε₁ rises through zero with an ε₂ under 2, or under 5 if that zero is sharp. The strongest peak of energy loss can lie far higher. Over 8 eV ε₁ often grazes zero, so the plasmon can be many eV wide, and another zero could have counted. Its energy hasn't been tested against measurement."], "values": {"unscreened_plasma_energy_of_free_electrons_eV": 4.85, "least_unscreened_plasma_energy_over_polarisations_eV": 4.78, "polarisation_of_plasmon_and_onset": "none, as they are those of the mean ε", "lowest_plasmon_eV": 12.48, "interband_onset_eV": null, "reflectance_percent": {"450 nm": 55, "550 nm": 47, "633 nm": 44, "650 nm": 44}, "permittivity_at_633_nm": {"ε1": 11, "ε2": 16}, "interband_ε2": {"0.5 eV": 46, "0.75 eV": 20, "1 eV": 12, "1.25 eV": 12, "1.5 eV": 13, "2 eV": 15, "3 eV": 20, "5 eV": 13}, "colour_CIELAB": {"L*": 74, "a*": 0, "b*": -7, "C*": 7}, "sunlight_absorbed_by_an_opaque_piece_percent": 48, "daylight_through_a_10_nm_film_percent": 23, "width_of_hyperbolic_range_eV": 0.0, "absorption_of_a_small_sphere_in_water_um2_per_um3": {"400 to 700 nm": 9.5, "700 to 1350 nm": 7.3}, "mean_interband_ε2_from_800_to_2500_nm": 19}, "structure": {"cell": {"a": 2.989, "c": 14.685}, "sites": [["Ti", "3a", 0, 0, 0], ["V", "3b", 0, 0, 0.5], ["C", "6c", 0, 0, 0.2469]], "relaxed_in": "r²SCAN", "starting_structure": "a calculated one from the Materials Project"}, "ground_state": {"method": "r²SCAN", "program": "dft", "energy_above_hull_meV_per_atom": 25, "magnetic_order": "none"}, "notes_on_the_results": {"notes": ["The free electrons' plasma energy is 4.85 eV (4.8 across c and 5.0 along c). The mean ε₁ first rises through zero at 1.18 eV, but with an ε₂ of 13 that is too damped to count as a plasmon. The lowest zero that is sharp, or has little loss, is the plasmon at 12.48 eV.", "Up to 8 eV, the mean ε₂ of the transitions between bands has a local peak of 26 at 2.7 eV. It is already over 1 at 0.3 eV, the lowest energy that is looked at, so no onset is given. A clear window, in which it stays under 1 just above the plasmon, is looked for only where the plasmon lies under 5 eV.", "Between 0.5 and 5 eV, a small sphere of it in water absorbs with its most prominent peak at 1.13 eV, where its cross-section for each volume is 8.8 μm² per μm³ and ε is 0.40 + 10i for the polarisation that absorbs most. By 5 eV that cross-section has risen further, to 39. The sphere's plasmon needs ε₁ near −3.5 and a small ε₂.", "From 2.99 eV to 3.32 eV, ε₁ is negative for one polarisation and positive for another, and that is the widest of several such stretches. But to count as hyperbolic it has to be larger in size than ε₂ in both, and no such range is 0.05 eV wide. Within that stretch it comes nearest at 3.16 eV, where ε is −1.3 + 17i across c and 1.5 + 16i along c."]}, "run_times": {"this_property": ["r²SCAN single point with independent-particle optics (4 atoms, 1,728 k-points, 24 empty bands): 3.8 min on 4 vCPUs (AMD EPYC 9R45)."]}}